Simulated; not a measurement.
{"material": "amorphous Si₆₇N₃₃ at 2.327 g/cm³", "nominal_atomic_percent": {"N": 33.0, "Si": 67.0}, "how_its_cells_were_made": "Learned potentials (NEPs) cooled 6 melts of about 100 atoms (starting temperature 3100 to 3600 K) at 5.5 to 95 K/ps, at the stated density. Of several coolings of each, the amorphous one of lowest energy was annealed by the learned potential PET-MAD. The amorphous ones were 6 from NEP89. VASP, in r²SCAN+rVV10 without spin, then relaxed each glass's atoms at 0 K. Springs hindered gas molecules from forming while it was hot. The density is an input. So fast a quench leaves far more dangling bonds than a real film has, and the composition may really crystallise or unmix.", "cell": "Number 6 of 6. One cell's values scatter about the glass's.", "atoms_in_the_cell": {"N": 34, "Si": 69}, "structure": {"method": "A learned potential's quench, last relaxed in r²SCAN+rVV10 by our DFT code.", "cubic_cell_side_angstrom": 11.988, "positions_angstrom": {"N": [[8.51, 2.32, 3.7], [1.35, 9.54, 6.43], [11.95, 4.6, 6.86], [8.59, 1.45, 9.15], [9.3, 11.9, 10.96], [10.75, 9.54, 3.01], [1.44, 1.51, 3.64], [11.05, 2.56, 5.0], [0.15, 0.01, 5.7], [10.5, 9.8, 5.79], [3.26, 9.56, 1.74], [2.13, 11.92, 1.4], [10.58, 11.37, 8.24], [1.35, 4.25, 4.32], [10.44, 6.45, 8.9], [0.1, 3.32, 2.05], [2.31, 10.33, 11.07], [7.75, 3.65, 1.29], [2.97, 3.33, 1.94], [9.02, 5.88, 6.62], [9.25, 0.52, 5.98], [10.6, 0.38, 3.37], [6.36, 3.73, 10.78], [10.69, 5.42, 4.5], [11.53, 7.29, 6.55], [5.67, 3.58, 3.24], [9.43, 7.58, 4.49], [4.25, 0.9, 2.75], [2.36, 10.98, 4.11], [5.49, 2.05, 0.93], [8.39, 4.25, 8.85], [8.03, 4.99, 4.0], [4.76, 11.36, 0.14], [8.49, 3.2, 6.35]], "Si": [[10.76, 3.69, 11.4], [1.52, 3.11, 2.98], [7.8, 0.81, 10.66], [2.59, 2.03, 8.47], [6.5, 8.56, 10.65], [7.54, 11.82, 5.98], [0.18, 8.52, 3.3], [8.04, 2.72, 8.05], [5.85, 6.09, 6.03], [6.82, 2.68, 0.08], [8.87, 4.68, 0.33], [6.62, 9.94, 7.24], [11.09, 2.15, 1.12], [1.61, 9.79, 8.2], [1.7, 11.15, 5.75], [11.95, 8.76, 5.75], [10.53, 7.92, 9.93], [11.71, 2.36, 9.78], [5.88, 8.57, 5.33], [5.16, 11.5, 8.34], [6.76, 6.65, 9.14], [2.44, 3.78, 0.21], [3.13, 10.82, 0.49], [11.42, 10.04, 9.09], [9.53, 6.72, 1.24], [2.33, 9.45, 3.25], [0.48, 0.1, 0.82], [11.87, 6.14, 7.8], [2.45, 8.73, 10.34], [7.51, 3.61, 3.04], [3.45, 5.42, 10.73], [2.59, 0.34, 3.02], [11.85, 1.12, 4.4], [11.72, 4.19, 5.15], [9.29, 1.25, 2.54], [2.03, 5.51, 8.75], [9.59, 9.31, 4.35], [0.51, 10.44, 11.18], [9.23, 10.79, 0.36], [7.61, 11.55, 1.96], [4.53, 3.19, 7.72], [0.36, 4.62, 0.83], [9.33, 2.15, 5.27], [8.88, 5.87, 8.32], [11.91, 6.88, 1.46], [7.67, 4.82, 10.36], [3.73, 7.57, 3.97], [10.23, 6.62, 5.67], [0.36, 8.05, 11.42], [2.74, 5.22, 4.72], [3.88, 7.96, 1.63], [5.4, 0.37, 1.44], [8.79, 8.47, 11.64], [4.94, 4.83, 4.2], [1.87, 1.89, 10.75], [0.79, 3.53, 8.07], [4.53, 2.57, 2.27], [10.08, 0.58, 9.47], [2.87, 11.79, 7.73], [9.34, 6.09, 3.51], [3.68, 5.24, 6.9], [5.81, 11.08, 10.67], [4.33, 7.57, 11.34], [10.6, 11.43, 6.45], [7.94, 4.8, 5.79], [7.46, 10.32, 4.07], [10.91, 11.05, 2.19], [6.15, 1.48, 7.3], [5.27, 4.47, 9.62]]}}, "density": {"method": "It's an input.", "g_per_cm3": 2.33}, "pressure": {"method": "The static pressure at that density, in r²SCAN+rVV10 by our DFT code.", "known_error": "It was within 1.5 GPa of VASP's in 19 films. It depends on the quench, and isn't a prediction of a deposited film's stress.", "gpa": -6.0}, "thermal_conductivity": {"method": "Calculated by the harmonic theory of Allen and Feldman, in r²SCAN+rVV10 without spin, by our plane-wave PAW DFT code. That relaxed the cell's atoms again at its volume, to 0.003 eV/Å, and found its force constants by perturbation theory, at 500 eV and the k-point (¼, ¼, ¼). They were interpolated to 4×4×4 wavevectors. The long-ranged forces of the Born charges are left out in this cell, where the filled and empty levels at that k-point, which may be a defect's, lie within 0.5 eV, and the levels there are smeared by 0.05 eV. A mode's diffusivity sums its couplings to the others by the heat flux, and we gave that sum's delta function a Gaussian's standard deviation of 1.3 meV, which is four spacings of the lower half of the modes. The modes have Bose–Einstein statistics, and the structure is frozen at every temperature. Anharmonicity, the long free paths of sound waves, any electrons' heat and a film's interfaces are left out.", "known_error": "It failed its check, and can read far too low. For 17 films of silicon nitride, silicon and carbon at room temperature, it gave a median 0.7 of the measured value, and 0.4 to 1.0 for eight in ten. It told them apart no better than one constant does. Hydrogenated silicon came out at a third of the measured value, and a bulk diamond-like carbon at under a tenth. Three carbon films read 0.8 to 1.5 at room temperature, and 0.4 to 0.9 at 100 K.", "cautions": ["Some of these results are doubtful; see the notes after them."], "at_300_k_w_per_m_k": 0.802, "along_x_y_and_z_at_300_k_w_per_m_k": [0.755, 0.831, 0.818], "by_temperature_w_per_m_k": {"100 K": 0.414, "150 K": 0.584, "200 K": 0.69, "250 K": 0.757, "300 K": 0.802, "400 K": 0.854, "500 K": 0.882, "600 K": 0.898}, "notes_on_the_results": {"cautions": ["In this cell, halving or doubling the Gaussian changes the value at 100 K by 15%."]}}, "notes_on_the_results": {"remarks": ["The cells that count have small voids, as 2% of their volume lies over 2.5 Å from any atom."]}, "run_times": ["r²SCAN+rVV10 relaxation, perturbation theory and Allen–Feldman sums in our DFT code (103 atoms): 756 s on 16 vCPUs (AMD EPYC)."]}